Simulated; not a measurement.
{"formula": "HfZr2Fe", "space_group": "C2/m", "property": "plasma frequency and Fermi velocity", "method": {"name": "r²SCAN", "program": "The DFT code and BoltzTraP2 26.3.1", "known_error": "In our tests on 28 metals, its plasma frequencies missed the measured ones by 13% in the median and were mostly too high, most of all in the magnets Fe and FeSn, at 1.7 and 2.6 times the measured."}, "notes": ["BoltzTraP2 interpolated the bands from 514 irreducible k-points. The sums over the Fermi surface are at 300 K, without spin–orbit coupling. The plasma frequency is Drude's, unscreened. All electrons are taken to have one mean free path λ, which isn't calculated. Correlations that make electrons heavier are left out.", "These are the figures of the magnetic order that is given, and can change much with that order.", "The remaining notes are on the crystal's structure and ground state.", "r²SCAN puts the magnetic metals Cr, Fe and Co too low in energy beside many of their compounds, so one that has been made can seem unstable, most of all where that element is among its competing phases.", "r²SCAN can give a metal moments that are too large, or that the real one lacks, and can choose the wrong order."], "caution": "The crystal's structure or ground state is in some doubt; see the notes after the results.", "structure": {"cell": {"a": 10.938, "b": 3.274, "c": 8.886, "beta": 91.83}, "sites": [["Hf", "4i", 0.0726, 0, 0.2587], ["Zr", "4i", 0.3614, 0, 0.4369], ["Zr", "4i", 0.3676, 0, 0.0529], ["Fe", "4i", 0.2366, 0, 0.7628]], "relaxed_in": "r²SCAN", "starting_structure": "a calculated one from the Alexandria database"}, "values": {"plasma_frequency_eV": 2.22, "rms_fermi_velocity_1e5_m_per_s": 2.12, "resistivity_times_mean_free_path_1e-16_ohm_m2": 22.8, "lowest_plasma_frequency_eV": 1.36, "highest_plasma_frequency_eV": 3.23, "resistivity_times_mean_free_path_along_best_axis_1e-16_ohm_m2": 11.6, "resistivity_times_mean_free_path_along_worst_axis_1e-16_ohm_m2": 51.9}, "ground_state": {"method": "r²SCAN", "program": "dft", "energy_above_hull_meV_per_atom": 111, "magnetic_order": "antiferromagnetic"}, "notes_on_the_results": {"notes": ["The plasma frequency is 3.23 eV along b, 1.59 at 16° from the normal to the ab plane and 1.36 at 16° from a, with a root mean square of 2.22. On their own k-mesh, these sums have 0.84 states per eV and atom at the Fermi level.", "The resistivity times λ is 11.6 × 10⁻¹⁶ Ω m² along b, 37.9 at 18° from the normal to the ab plane and 51.9 at 18° from a, with a harmonic mean of 22.8.", "The remaining notes are on the crystal's structure and ground state.", "The crystal's relaxation began in space group Cmcm with 8 atoms in the primitive cell, and didn't keep that symmetry.", "Against the structure on which the magnetic orders were first compared, the lowest one's relaxation strains the crystal by up to 1.7% and shifts atoms by up to 0.12 Å."]}, "run_times": {"this_property": ["r²SCAN single point with band energies, 6 runs (16 atoms, 320 k-points, spin-polarised): from 66 s (bands at 69 k-points) to 3.8 min (bands at 257 k-points) on 16 vCPUs, summing to 14 min.", "BoltzTraP2, band interpolation and Boltzmann transport, 3 runs (16 atoms): from 4 s (26 bands, 69 irreducible k-points) to 7 s (28 bands, 514 irreducible k-points) on 4 vCPUs (AMD EPYC), summing to 16 s.", "Together these used 3.8 vCPU-hours."]}}